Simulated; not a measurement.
{"formula": "LuVO4", "space_group": "I4_1/a", "property": "point defect", "of": {"defect": "interstitial V"}, "method": {"name": "r²SCAN supercell at one k-point, searched from several starting structures in PBEsol, relaxed in VASP, given its energies by single points in our DFT code, corrected for its size, and set against HSE06's band edges", "program": "VASP 6.6.1 for the supercells' structures, with our DFT code for their energies, our DFT code for the band edges and the permittivity, and pydefect 0.10.1 for the correction", "known_error": "This sort of defect wasn't checked systematically, but donors' levels deeper than 0.1 eV were 0.4 eV from measured ones on average, and anion vacancies' 0.6 eV; formation energies were 0.5 eV off for Schottky and Frenkel pairs, nearly all in halides, and a like calculation of neutral oxygen vacancies was 0.8 eV off. All those tests but the oxygen vacancies' had VASP's energies for the supercells, and not our DFT code's. The cells weren't relaxed again in our DFT code, which would usually change the energies only slightly. A capture's relaxation and emission peak are more sensitive to that."}, "notes": ["Charges from +5 to −1 were calculated, in a supercell of 60 atoms whose images lie 9.6 Å apart. There, at one mean-value k-point, away from Γ, VASP relaxed 33 defect structures with PBEsol, and then, with r²SCAN, the best at each charge that the defect held. A relaxation stops, often at its first step in the second functional, once it is predicted to gain under 4 meV more in the first or 8 meV in the second, and that gain is counted. One that runs out of steps may have up to 50 meV left. The size correction (after Kumagai and Oba) uses a static permittivity of 12.2 to 17.7 by axis.", "The remaining notes are on the crystal's structure and ground state.", "A real form can lie above another if it is made at high pressure or temperature. DFT can also misrank two forms, as r²SCAN puts rutile above anatase, and hcp Co above bcc.", "In our tests on thirteen oxides of pentavalent V, the gap in r²SCAN was from 13% narrower than the measured one to 30% wider, and more often wider."], "structure": {"origin_choice": 2, "cell": {"a": 4.97, "c": 10.991}, "sites": [["Lu", "4a", 0, 0.25, 0.125], ["V", "4b", 0, 0.25, 0.625], ["O", "16f", 0.1502, 0.006, 0.2938]], "relaxed_in": "r²SCAN", "starting_structure": "a calculated one from the Materials Project"}, "values": {"host_band_gap_eV": 4.17, "stable_charges": [5, 4, 3, 2, 1, 0, -1], "transition_levels": [{"charges": "+5/+4", "above_valence_band_eV": 1.26, "below_conduction_band_eV": 2.91}, {"charges": "+4/+3", "above_valence_band_eV": 1.48, "below_conduction_band_eV": 2.69}, {"charges": "+3/+2", "above_valence_band_eV": 2.21, "below_conduction_band_eV": 1.96}, {"charges": "+2/+1", "above_valence_band_eV": 2.77, "below_conduction_band_eV": 1.41}, {"charges": "+1/0", "above_valence_band_eV": 3.17, "below_conduction_band_eV": 1.01}, {"charges": "0/-1", "above_valence_band_eV": 3.71, "below_conduction_band_eV": 0.46}], "formation_energy_with_fermi_level_at_valence_band_top_eV": {"+5": -9.02, "+4": -7.75, "+3": -6.27, "+2": -4.06, "+1": -1.29, "0": 1.87, "-1": 5.58}, "formation_energy_with_fermi_level_in_mid_gap_eV": -0.01, "growth_for_these_energies": {"favours_the_defect": "most", "chemical_potentials_from_elements_at_0_K_eV": {"V": -2.11}, "in_equilibrium_with": ["solid V₂O₃ from the Materials Project", "solid LuVO₃ from the Materials Project"]}, "opposite_growth": {"chemical_potentials_from_elements_at_0_K_eV": {"V": -6.96}, "in_equilibrium_with": ["O₂ gas at 1000 K and 1 bar", "solid Lu₂O₃ from the Materials Project"], "adds_to_formation_energy_eV": 4.86}, "unpaired_electrons": {"+5": 0, "+4": 1, "+3": 2, "+2": null, "+1": 2, "0": 3, "-1": 2}, "capture_of_a_carrier": {"charge_before": 2, "captures": "hole", "zero_phonon_line_eV": 2.21, "relaxation_energy_eV": 0.61, "mean_phonon_energy_meV": 64, "huang_rhys_factor": null, "classical_barrier_to_nonradiative_capture_eV": null, "emission_peak_if_radiative_eV": 1.6, "emission_width_at_300_K_eV": 0.51}}, "ground_state": {"method": "r²SCAN", "program": "our DFT code", "energy_above_hull_meV_per_atom": 21, "magnetic_order": "none"}, "notes_on_the_results": {"notes": ["Aligned by the mean electrostatic potential, HSE06's valence-band top lies 0.71 eV below r²SCAN's, and its conduction-band bottom 0.56 eV above r²SCAN's, whose gap is 2.91 eV with the supercell's settings. Unless it is said below, a deep level stays put while those edges move, so its depth changes by that edge's shift.", "The formation energies and levels are from single points in our DFT code with r²SCAN, at the same k-point, on the structures that VASP relaxed: the perfect cell's and the defect's at charges of +5, +4, +3, +2, +1, 0 and −1. The elements' energies are our DFT code's too, as the chemical potentials are. The structures, the spins, the orbitals that decide which states count and the relaxation that follows a capture are VASP's. So are r²SCAN's own gap and band edges above, and the energy by which the perfect crystal traps a carrier, which therefore compares only roughly with the energies here.", "At a charge of +3, with two unpaired electrons and 86% of the atoms' spin on two V, it has 6 O at 1.80 to 2.05 Å. At a charge of +2, with three unpaired electrons and 59% of the atoms' spin on one V, it has 6 O at 1.91 to 2.01 Å. At a charge of +4, with one unpaired electron and 88% of the atoms' spin on two V, it has 6 O at 1.85 to 1.93 Å. At a charge of +1, with two unpaired electrons and 45% of the atoms' spin on one V, it has 6 O at 1.90 to 2.04 Å. At a charge of +5, it has 6 O at 1.74 to 1.97 Å.", "From its element at 0 K, whatever else that would form, it costs 2.11 eV less.", "At a charge of +2 the defect can capture a hole from the valence-band top, which frees 2.21 eV. The atoms then move, by 2.8 amu^½ Å in mass-weighted distance, and give 0.61 eV to phonons, so the emission peaks at 1.60 eV. Of that relaxation, 0.31 eV is the correction for the cell's size, mostly for the ions' polarisation beyond it. The motion and its forces are only those within the cell. By the forces that set off that motion, the phonons' mean energy is 64 meV. That makes the band 0.47 eV wide at half its height in the cold, and 0.51 eV at 300 K. The classical barrier to capture and the Huang–Rhys factor are too sensitive to the small forces that were left on the initial structure to be given. Any error in HSE06's gap passes into these energies. Stiff modes rule the phonons' mean energy, so a Huang–Rhys factor made from it would be a lower bound. This isn't the light of a transition within V's own d or f shells, which wasn't calculated. The hole is taken from its band's edge, though by this method it first traps itself in this crystal, by 0.23 eV, which would lower the zero-phonon line by as much. In our tests in GaN, this method's emission peaks were 0.15 to 0.9 eV too low.", "Where V has a partly filled d or f shell, its levels are less sure, since r²SCAN misplaces such a shell. The spin isn't settled, since with one unpaired electron the charge of +2 lies only about 0.05 eV higher than with three. At a charge of +5 the correction for the cell's size is 4.0 eV. It takes the charge as a point, and hasn't been tested here at so high a charge, so what rests on that state is less sure than usual.", "O₂ is taken as no richer than at 1000 K and 1 bar, and all else is at 0 K. With the Fermi level less than 2.09 eV above the valence-band top its energy is below zero, so it would form until it had pushed the Fermi level back.", "The size correction reaches 4.0 eV, so the energy at a charge of +5, +4 and +3 is less sure. The level (0/−1) lies inside r²SCAN's own conduction band, and would leave the gap if it moved with that edge to HSE06's. By this method, the last electron at a charge of −1 is bound hardly more deeply, if at all, than one that traps itself in the perfect crystal, which gains 0.50 eV with its self-interaction avoided. So it may belong or pass to the host, and that charge may not be stable. The charge +4 is stable by only 0.11 eV, which is within this method's error, so it may not be stable at all. Its structure at a charge of 0 and −1 isn't described here, and may differ by bonds that are broken or made. Only its likeliest places were calculated, so a lower one may have been missed. Only the nearest neighbours are listed, so longer bonds may be left out. In such a compound of V, HSE06's gap may be too wide as well as too narrow, and the levels' depths err with it. The edges' error also passes into the formation energies of charged states, and of those with a shallow or localised carrier.", "The remaining notes are on the crystal's structure and ground state.", "The crystal's relaxation began in space group C2/c with 12 atoms in the primitive cell, and ended within 0.03 Å of the higher symmetry of space group I4_1/a.", "The crystal lies 21 meV per atom above another structure of this formula, a measured one (COD 9013518) in space group I4_1/amd."]}, "run_times": {"this_property": ["Our DFT code, r²SCAN single point, 9 runs: from 6 s (12 atoms, 75 k-points) to 1.9 min (61 atoms, 1 k-point, spin-polarised, charged cell) on 4 vCPUs, summing to 10 min.", "Our DFT code, HSE06 single point with band energies (12 atoms, 75 k-points, bands at 2 k-points): 39 s on 16 vCPUs (AMD EPYC).", "Our DFT code, r²SCAN single point with band energies (12 atoms, 128 k-points, bands at 4 k-points): 9 s on 4 vCPUs (AMD EPYC).", "Our DFT code, r²SCAN DFPT Γ-point phonons, permittivity and Born charges with their ground state (12 atoms, 128 k-points, further k-points of its own for the field's response): 24 s on 16 vCPUs (AMD EPYC).", "pydefect, finite-size charge corrections, 43 runs: 2 to 4 s each on 4 vCPUs, summing to 1.9 min.", "Its runs, timed or not, include those on the perfect crystal, and any on an element, but not those behind its hull of competing phases."]}}